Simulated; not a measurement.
{"formula": "CaMg2As2", "space_group": "P-3m1", "property": "point defect", "of": {"defect": "interstitial H"}, "method": {"name": "r²SCAN supercell at one k-point, searched from several starting structures in PBEsol, corrected for its size, and set against HSE06's band edges", "program": "VASP 6.6.1, with our DFT code for the band edges and the permittivity, and pydefect 0.10.1 for the correction", "known_error": "Hydrogen's levels were 0.07 eV from measured ones on average in eight semiconductors; formation energies were 0.5 eV off for Schottky and Frenkel pairs, nearly all in halides, and a like calculation of neutral oxygen vacancies was 0.8 eV off."}, "notes": ["Charges from +1 to −1 were calculated, in a supercell of 50 atoms whose images lie 10.4 Å apart. There, at one mean-value k-point, away from Γ, VASP relaxed ten defect structures with PBEsol, and then, with r²SCAN, the best at each charge that the defect held. A relaxation stops, often at its first step in the second functional, once it is predicted to gain under 4 meV more in the first or 8 meV in the second, and that gain is counted. One that runs out of steps may have up to 50 meV left. The size correction (after Kumagai and Oba) uses a static permittivity of 13.2 to 15.6 by axis.", "H₂ is taken as no richer than at 1000 K and 1 bar, and all else is at 0 K.", "Only its likeliest places were calculated, so a lower one may have been missed. Only the nearest neighbours are listed, so longer bonds may be left out.", "The remaining notes are on the crystal's structure and ground state.", "The gap in r²SCAN is typically 20 to 30% too narrow, by our tests."], "values": {"host_band_gap_eV": 1.91, "stable_charges": [1, -1], "transition_levels": [{"charges": "+1/-1", "above_valence_band_eV": 0.93, "below_conduction_band_eV": 0.98}], "formation_energy_with_fermi_level_at_valence_band_top_eV": {"+1": 1.08, "0": 2.22, "-1": 2.93}, "formation_energy_with_fermi_level_in_mid_gap_eV": 1.98, "growth_for_these_energies": {"favours_the_defect": "most", "chemical_potentials_from_elements_at_0_K_eV": {"H": -0.71}, "in_equilibrium_with": ["H₂ gas at 1000 K and 1 bar"]}, "capture_of_a_carrier": {"charge_before": 0, "captures": "hole", "zero_phonon_line_eV": 1.14, "relaxation_energy_eV": 0.9, "mean_phonon_energy_meV": 63, "huang_rhys_factor": 14.3, "classical_barrier_to_nonradiative_capture_eV": 0.02, "emission_peak_if_radiative_eV": null, "emission_width_at_300_K_eV": null}}, "structure": {"cell": {"a": 4.347, "c": 7.117}, "sites": [["Ca", "1a", 0, 0, 0], ["Mg", "2d", "1/3", "2/3", 0.3662], ["As", "2d", "1/3", "2/3", 0.7492]], "relaxed_in": "r²SCAN", "starting_structure": "a measured one from the Crystallography Open Database"}, "ground_state": {"method": "r²SCAN", "program": "our DFT code", "energy_above_hull_meV_per_atom": 0, "magnetic_order": "none"}, "notes_on_the_results": {"notes": ["Aligned by the mean electrostatic potential, HSE06's valence-band top lies 0.21 eV below r²SCAN's, and its conduction-band bottom 0.04 eV above r²SCAN's, whose gap is 1.66 eV with the supercell's settings. Unless it is said below, a deep level stays put while those edges move, so its depth changes by that edge's shift.", "The level (+1/−1) takes more than one electron at once (negative U), and there the charge 0 lies 0.21 eV higher.", "At a charge of +1, it has 1 As at 1.57 Å. At a charge of −1, it has 6 Mg at 2.50 to 2.59 Å.", "At a charge of 0 the defect can capture a hole from the valence-band top, which frees 1.14 eV. The atoms then move, by 2.3 amu^½ Å in mass-weighted distance, and give 0.90 eV to phonons, so the emission peaks at 0.24 eV. Of that relaxation, 0.07 eV is the correction for the cell's size, mostly for the ions' polarisation beyond it. The motion and its forces are only those within the cell. By the forces that set off that motion, the phonons' mean energy is 63 meV, and so the Huang–Rhys factor is 14. That makes the band 0.56 eV wide at half its height in the cold, and 0.61 eV at 300 K. The two states' parabolas cross 0.02 eV up, which is the classical barrier to capture without light. Any error in HSE06's gap passes into these energies. This capture is at the level (+1/0), 1.14 eV above the valence-band top and 0.77 eV below the conduction-band bottom. That isn't among the levels above, since the state at a charge of 0 misses being stable by 0.21 eV where it comes nearest. In that state, with one unpaired electron and 56% of the atoms' spin on one H and one As, it has 1 As at 2.01 Å and 1 Mg at 2.34 Å. Stiff modes rule the phonons' mean energy, so the Huang–Rhys factor is a lower bound. By these energies so much of what the capture frees goes to phonons that it would hardly give light, so its peak and width are only for information. In our tests in GaN, this method's emission peaks were 0.15 to 0.9 eV too low."]}, "run_times": {"this_property": ["Our DFT code, r²SCAN single point (5 atoms, 108 k-points): 4 s on 4 vCPUs (AMD EPYC).", "Our DFT code, HSE06 single point with band energies (5 atoms, 108 k-points, bands at 2 k-points): 23 s on 16 vCPUs (AMD EPYC).", "Our DFT code, r²SCAN single point with band energies (5 atoms, 196 k-points, bands at 4 k-points): 5 s on 4 vCPUs (AMD EPYC).", "Our DFT code, r²SCAN DFPT Γ-point phonons, permittivity and Born charges with their ground state (5 atoms, 144 k-points, 405-point k-mesh for the density and further k-points of its own for the field's response): 19 s on 16 vCPUs (AMD EPYC).", "pydefect, finite-size charge corrections, 15 runs: 2 to 3 s each on 4 vCPUs (AMD EPYC), summing to 35 s.", "Its runs, timed or not, include those on the perfect crystal, and any on an element, but not those behind its hull of competing phases."]}}